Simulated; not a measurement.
{"formula": "Ba(OH)I·4H2O", "space_group": "P-1", "property": "infrared spectrum", "method": {"name": "r²SCAN+rVV10, from the harmonic vibrations at Γ and the Born charges, with the response to a field in r²SCAN", "program": "dft", "known_error": "In our tests of r²SCAN on 200 measured infrared and Raman lines of 41 crystals, half of the frequencies were within 1.6% and nine in ten within 7%, soft ones worst, but no intensity was compared with a measurement."}, "notes": ["By symmetry, the optical modes are 48Ag, seen in Raman spectra alone; and 45Au, seen in infrared spectra alone.", "Only a few kinds of bond are examined in naming a mode's motion, so it may also stretch others.", "The lines are at their harmonic, transverse frequencies. Stability away from Γ wasn't calculated. Intensities are areas, averaged over directions and for a mole of the formula as it's written. A relative one has the largest as 100, and is null where symmetry forbids the line. Only the main shares of the kinetic energy are given.", "The values leave out spin–orbit coupling.", "The remaining notes are on the crystal's structure and ground state.", "The gap in r²SCAN+rVV10 is typically 20 to 30% too narrow, by our tests.", "With spin–orbit coupling a gap in r²SCAN+rVV10 is usually too narrow, so it needn't be nearer the real one than the gap without."], "caution": "Some of these results are doubtful; see the notes after them.", "structure": {"cell": {"a": 6.23, "b": 8.002, "c": 8.017, "alpha": 90.59, "beta": 107.17, "gamma": 90.56}, "sites": [["Ba", "2i", 0.1742, 0.0402, 0.2804], ["O", "2i", 0.159, 0.8455, 0.571], ["O", "2i", 0.1859, 0.8377, 0.9948], ["O", "2i", 0.2118, 0.1741, 0.8356], ["O", "2i", 0.4423, 0.1636, 0.603], ["O", "2i", 0.4921, 0.1821, 0.1502], ["H", "2i", 0.1297, 0.7301, 0.5309], ["H", "2i", 0.1476, 0.2856, 0.8231], ["H", "2i", 0.1609, 0.7239, 0.0264], ["H", "2i", 0.297, 0.8395, 0.6757], ["H", "2i", 0.3156, 0.8293, 0.9426], ["H", "2i", 0.3226, 0.1723, 0.9574], ["H", "2i", 0.3596, 0.1678, 0.6916], ["H", "2i", 0.4712, 0.2998, 0.1698], ["H", "2i", 0.5035, 0.276, 0.6033], ["I", "2i", 0.1667, 0.4978, 0.2855]], "relaxed_in": "r²SCAN+rVV10", "starting_structure": "a measured one from the Crystallography Open Database"}, "values": {"infrared_active_lines": 45, "strongest_line_cm-1": 2742, "its_intensity_km_per_mol": 4321, "total_intensity_km_per_mol": 18550, "highest_polar_longitudinal_frequency_cm-1": 3699, "lines": [{"frequency_cm-1": 40, "symmetry": "Au", "relative_intensity": 0, "raman_active": false, "kinetic_energy": "I 63%, Ba 24%"}, {"frequency_cm-1": 46, "symmetry": "Ag", "relative_intensity": null, "raman_active": true, "kinetic_energy": "I 89%"}, {"frequency_cm-1": 48, "symmetry": "Au", "relative_intensity": 0, "raman_active": false, "kinetic_energy": "I 61%, Ba 28%"}, {"frequency_cm-1": 53, "symmetry": "Ag", "relative_intensity": null, "raman_active": true, "kinetic_energy": "Ba 69%, I 22%"}, {"frequency_cm-1": 56, "symmetry": "Ag", "relative_intensity": null, "raman_active": true, "kinetic_energy": "I 95%"}, {"frequency_cm-1": 69, "symmetry": "Ag", "relative_intensity": null, "raman_active": true, "kinetic_energy": "I 73%"}, {"frequency_cm-1": 82, "symmetry": "Ag", "relative_intensity": null, "raman_active": true, "kinetic_energy": "Ba 83%"}, {"frequency_cm-1": 85, "symmetry": "Au", "relative_intensity": 1, "raman_active": false, "kinetic_energy": "I 53%, Ba 42%"}, {"frequency_cm-1": 87, "symmetry": "Ag", "relative_intensity": null, "raman_active": true, "kinetic_energy": "O 46%, Ba 42%"}, {"frequency_cm-1": 100, "symmetry": "Ag", "relative_intensity": null, "raman_active": true, "kinetic_energy": "O 49%, Ba 45%"}, {"frequency_cm-1": 105, "symmetry": "Au", "relative_intensity": 0, "raman_active": false, "kinetic_energy": "O 70%, Ba 21%"}, {"frequency_cm-1": 128, "symmetry": "Ag", "relative_intensity": null, "raman_active": true, "kinetic_energy": "O 88%", "motion": "shifts H₂O groups"}, {"frequency_cm-1": 141, "symmetry": "Au", "relative_intensity": 0, "raman_active": false, "kinetic_energy": "O 79%", "motion": "shifts H₂O groups"}, {"frequency_cm-1": 148, "symmetry": "Ag", "relative_intensity": null, "raman_active": true, "kinetic_energy": "O 86%", "motion": "shifts H₂O groups"}, {"frequency_cm-1": 161, "symmetry": "Au", "relative_intensity": 0, "raman_active": false, "kinetic_energy": "O 82%", "motion": "shifts H₂O groups"}, {"frequency_cm-1": 167, "symmetry": "Ag", "relative_intensity": null, "raman_active": true, "kinetic_energy": "O 86%"}, {"frequency_cm-1": 167, "symmetry": "Au", "relative_intensity": 0, "raman_active": false, "kinetic_energy": "O 83%"}, {"frequency_cm-1": 173, "symmetry": "Ag", "relative_intensity": null, "raman_active": true, "kinetic_energy": "O 87%", "motion": "shifts H₂O groups"}, {"frequency_cm-1": 176, "symmetry": "Au", "relative_intensity": 0, "raman_active": false, "kinetic_energy": "O 86%", "motion": "shifts H₂O groups"}, {"frequency_cm-1": 182, "symmetry": "Ag", "relative_intensity": null, "raman_active": true, "kinetic_energy": "O 87%", "motion": "shifts H₂O groups"}, {"frequency_cm-1": 188, "symmetry": "Au", "relative_intensity": 0, "raman_active": false, "kinetic_energy": "O 77%", "motion": "shifts H₂O groups"}, {"frequency_cm-1": 193, "symmetry": "Ag", "relative_intensity": null, "raman_active": true, "kinetic_energy": "O 90%", "motion": "shifts H₂O groups"}, {"frequency_cm-1": 195, "symmetry": "Au", "relative_intensity": 0, "raman_active": false, "kinetic_energy": "O 88%", "motion": "shifts H₂O groups"}, {"frequency_cm-1": 198, "symmetry": "Ag", "relative_intensity": null, "raman_active": true, "kinetic_energy": "O 87%", "motion": "shifts H₂O groups"}, {"frequency_cm-1": 201, "symmetry": "Au", "relative_intensity": 0, "raman_active": false, "kinetic_energy": "O 83%", "motion": "shifts H₂O groups"}, {"frequency_cm-1": 206, "symmetry": "Ag", "relative_intensity": null, "raman_active": true, "kinetic_energy": "O 90%", "motion": "shifts H₂O groups"}, {"frequency_cm-1": 206, "symmetry": "Au", "relative_intensity": 0, "raman_active": false, "kinetic_energy": "O 85%", "motion": "shifts H₂O groups"}, {"frequency_cm-1": 212, "symmetry": "Au", "relative_intensity": 1, "raman_active": false, "kinetic_energy": "O 81%", "motion": "shifts H₂O groups"}, {"frequency_cm-1": 216, "symmetry": "Ag", "relative_intensity": null, "raman_active": true, "kinetic_energy": "O 85%", "motion": "shifts H₂O groups"}, {"frequency_cm-1": 223, "symmetry": "Ag", "relative_intensity": null, "raman_active": true, "kinetic_energy": "O 87%", "motion": "shifts H₂O groups"}, {"frequency_cm-1": 244, "symmetry": "Au", "relative_intensity": 0, "raman_active": false, "kinetic_energy": "O 88%", "motion": "shifts H₂O groups"}, {"frequency_cm-1": 262, "symmetry": "Au", "relative_intensity": 0, "raman_active": false, "kinetic_energy": "O 90%", "motion": "shifts H₂O groups"}, {"frequency_cm-1": 264, "symmetry": "Ag", "relative_intensity": null, "raman_active": true, "kinetic_energy": "O 83%", "motion": "shifts H₂O groups"}, {"frequency_cm-1": 299, "symmetry": "Ag", "relative_intensity": null, "raman_active": true, "kinetic_energy": "O 89%", "motion": "shifts H₂O groups"}, {"frequency_cm-1": 299, "symmetry": "Au", "relative_intensity": 3, "raman_active": false, "kinetic_energy": "O 87%", "motion": "shifts H₂O groups"}, {"frequency_cm-1": 344, "symmetry": "Au", "relative_intensity": 3, "raman_active": false, "kinetic_energy": "O 89%", "motion": "shifts H₂O groups"}, {"frequency_cm-1": 348, "symmetry": "Ag", "relative_intensity": null, "raman_active": true, "kinetic_energy": "O 88%", "motion": "shifts H₂O groups"}, {"frequency_cm-1": 355, "symmetry": "Au", "relative_intensity": 6, "raman_active": false, "kinetic_energy": "O 89%"}, {"frequency_cm-1": 358, "symmetry": "Ag", "relative_intensity": null, "raman_active": true, "kinetic_energy": "O 88%", "motion": "shifts H₂O groups"}, {"frequency_cm-1": 465, "symmetry": "Au", "relative_intensity": 15, "raman_active": false, "kinetic_energy": "H 94%", "motion": "turns H₂O groups"}, {"frequency_cm-1": 471, "symmetry": "Ag", "relative_intensity": null, "raman_active": true, "kinetic_energy": "H 94%", "motion": "turns H₂O groups"}, {"frequency_cm-1": 480, "symmetry": "Au", "relative_intensity": 10, "raman_active": false, "kinetic_energy": "H 94%", "motion": "turns H₂O groups"}, {"frequency_cm-1": 482, "symmetry": "Ag", "relative_intensity": null, "raman_active": true, "kinetic_energy": "H 95%", "motion": "turns H₂O groups"}, {"frequency_cm-1": 523, "symmetry": "Au", "relative_intensity": 0, "raman_active": false, "kinetic_energy": "H 96%", "motion": "turns H₂O groups"}, {"frequency_cm-1": 528, "symmetry": "Ag", "relative_intensity": null, "raman_active": true, "kinetic_energy": "H 95%", "motion": "turns H₂O groups"}, {"frequency_cm-1": 543, "symmetry": "Ag", "relative_intensity": null, "raman_active": true, "kinetic_energy": "H 95%", "motion": "turns H₂O groups"}, {"frequency_cm-1": 556, "symmetry": "Ag", "relative_intensity": null, "raman_active": true, "kinetic_energy": "H 96%", "motion": "turns H₂O groups"}, {"frequency_cm-1": 569, "symmetry": "Au", "relative_intensity": 3, "raman_active": false, "kinetic_energy": "H 95%"}, {"frequency_cm-1": 592, "symmetry": "Au", "relative_intensity": 2, "raman_active": false, "kinetic_energy": "H 95%", "motion": "turns H₂O groups"}, {"frequency_cm-1": 600, "symmetry": "Ag", "relative_intensity": null, "raman_active": true, "kinetic_energy": "H 95%", "motion": "turns H₂O groups"}, {"frequency_cm-1": 624, "symmetry": "Au", "relative_intensity": 1, "raman_active": false, "kinetic_energy": "H 94%", "motion": "turns H₂O groups"}, {"frequency_cm-1": 670, "symmetry": "Au", "relative_intensity": 4, "raman_active": false, "kinetic_energy": "H 95%", "motion": "turns H₂O groups"}, {"frequency_cm-1": 671, "symmetry": "Ag", "relative_intensity": null, "raman_active": true, "kinetic_energy": "H 95%", "motion": "turns H₂O groups"}, {"frequency_cm-1": 687, "symmetry": "Au", "relative_intensity": 4, "raman_active": false, "kinetic_energy": "H 94%", "motion": "turns H₂O groups"}, {"frequency_cm-1": 689, "symmetry": "Ag", "relative_intensity": null, "raman_active": true, "kinetic_energy": "H 94%", "motion": "turns H₂O groups"}, {"frequency_cm-1": 759, "symmetry": "Ag", "relative_intensity": null, "raman_active": true, "kinetic_energy": "H 93%", "motion": "turns H₂O groups"}, {"frequency_cm-1": 770, "symmetry": "Au", "relative_intensity": 3, "raman_active": false, "kinetic_energy": "H 93%", "motion": "turns H₂O groups"}, {"frequency_cm-1": 833, "symmetry": "Au", "relative_intensity": 4, "raman_active": false, "kinetic_energy": "H 95%"}, {"frequency_cm-1": 836, "symmetry": "Ag", "relative_intensity": null, "raman_active": true, "kinetic_energy": "H 95%", "motion": "turns OH groups"}, {"frequency_cm-1": 886, "symmetry": "Ag", "relative_intensity": null, "raman_active": true, "kinetic_energy": "H 95%", "motion": "turns H₂O groups"}, {"frequency_cm-1": 888, "symmetry": "Au", "relative_intensity": 7, "raman_active": false, "kinetic_energy": "H 95%", "motion": "turns H₂O groups"}, {"frequency_cm-1": 911, "symmetry": "Au", "relative_intensity": 5, "raman_active": false, "kinetic_energy": "H 96%", "motion": "turns H₂O groups"}, {"frequency_cm-1": 917, "symmetry": "Ag", "relative_intensity": null, "raman_active": true, "kinetic_energy": "H 96%", "motion": "turns H₂O groups"}, {"frequency_cm-1": 1021, "symmetry": "Ag", "relative_intensity": null, "raman_active": true, "kinetic_energy": "H 97%", "motion": "turns H₂O groups"}, {"frequency_cm-1": 1023, "symmetry": "Au", "relative_intensity": 6, "raman_active": false, "kinetic_energy": "H 97%", "motion": "turns H₂O groups"}, {"frequency_cm-1": 1109, "symmetry": "Ag", "relative_intensity": null, "raman_active": true, "kinetic_energy": "H 98%", "motion": "turns H₂O groups"}, {"frequency_cm-1": 1113, "symmetry": "Au", "relative_intensity": 1, "raman_active": false, "kinetic_energy": "H 98%", "motion": "turns H₂O groups"}, {"frequency_cm-1": 1647, "symmetry": "Au", "relative_intensity": 2, "raman_active": false, "kinetic_energy": "H 94%", "motion": "bends H₂O groups"}, {"frequency_cm-1": 1650, "symmetry": "Ag", "relative_intensity": null, "raman_active": true, "kinetic_energy": "H 94%", "motion": "bends H₂O groups"}, {"frequency_cm-1": 1666, "symmetry": "Ag", "relative_intensity": null, "raman_active": true, "kinetic_energy": "H 94%", "motion": "bends H₂O groups"}, {"frequency_cm-1": 1667, "symmetry": "Au", "relative_intensity": 2, "raman_active": false, "kinetic_energy": "H 94%", "motion": "bends H₂O groups"}, {"frequency_cm-1": 1681, "symmetry": "Au", "relative_intensity": 0, "raman_active": false, "kinetic_energy": "H 94%", "motion": "bends H₂O groups"}, {"frequency_cm-1": 1690, "symmetry": "Ag", "relative_intensity": null, "raman_active": true, "kinetic_energy": "H 95%", "motion": "bends H₂O groups"}, {"frequency_cm-1": 1702, "symmetry": "Au", "relative_intensity": 1, "raman_active": false, "kinetic_energy": "H 94%", "motion": "bends H₂O groups"}, {"frequency_cm-1": 1703, "symmetry": "Ag", "relative_intensity": null, "raman_active": true, "kinetic_energy": "H 94%", "motion": "bends H₂O groups"}, {"frequency_cm-1": 2674, "symmetry": "Ag", "relative_intensity": null, "raman_active": true, "kinetic_energy": "H 93%", "motion": "stretches O–H"}, {"frequency_cm-1": 2680, "symmetry": "Au", "relative_intensity": 85, "raman_active": false, "kinetic_energy": "H 93%", "motion": "stretches O–H"}, {"frequency_cm-1": 2742, "symmetry": "Au", "relative_intensity": 100, "raman_active": false, "kinetic_energy": "H 93%", "motion": "stretches O–H"}, {"frequency_cm-1": 2742, "symmetry": "Ag", "relative_intensity": null, "raman_active": true, "kinetic_energy": "H 93%", "motion": "stretches O–H"}, {"frequency_cm-1": 2965, "symmetry": "Ag", "relative_intensity": null, "raman_active": true, "kinetic_energy": "H 94%", "motion": "stretches O–H"}, {"frequency_cm-1": 2973, "symmetry": "Au", "relative_intensity": 42, "raman_active": false, "kinetic_energy": "H 94%", "motion": "stretches O–H"}, {"frequency_cm-1": 3188, "symmetry": "Au", "relative_intensity": 41, "raman_active": false, "kinetic_energy": "H 94%", "motion": "stretches O–H"}, {"frequency_cm-1": 3189, "symmetry": "Ag", "relative_intensity": null, "raman_active": true, "kinetic_energy": "H 94%", "motion": "stretches O–H"}, {"frequency_cm-1": 3541, "symmetry": "Au", "relative_intensity": 18, "raman_active": false, "kinetic_energy": "H 94%", "motion": "stretches O–H"}, {"frequency_cm-1": 3542, "symmetry": "Ag", "relative_intensity": null, "raman_active": true, "kinetic_energy": "H 94%", "motion": "stretches O–H"}, {"frequency_cm-1": 3588, "symmetry": "Au", "relative_intensity": 15, "raman_active": false, "kinetic_energy": "H 94%", "motion": "stretches O–H"}, {"frequency_cm-1": 3590, "symmetry": "Ag", "relative_intensity": null, "raman_active": true, "kinetic_energy": "H 94%", "motion": "stretches O–H"}, {"frequency_cm-1": 3624, "symmetry": "Au", "relative_intensity": 10, "raman_active": false, "kinetic_energy": "H 94%", "motion": "stretches O–H"}, {"frequency_cm-1": 3625, "symmetry": "Ag", "relative_intensity": null, "raman_active": true, "kinetic_energy": "H 94%", "motion": "stretches O–H"}, {"frequency_cm-1": 3635, "symmetry": "Au", "relative_intensity": 22, "raman_active": false, "kinetic_energy": "H 94%", "motion": "stretches O–H"}, {"frequency_cm-1": 3641, "symmetry": "Ag", "relative_intensity": null, "raman_active": true, "kinetic_energy": "H 94%", "motion": "stretches O–H"}, {"frequency_cm-1": 3696, "symmetry": "Au", "relative_intensity": 4, "raman_active": false, "kinetic_energy": "H 94%", "motion": "stretches O–H"}, {"frequency_cm-1": 3697, "symmetry": "Ag", "relative_intensity": null, "raman_active": true, "kinetic_energy": "H 94%", "motion": "stretches O–H"}]}, "ground_state": {"method": "r²SCAN+rVV10", "program": "dft", "energy_above_hull_meV_per_atom": 0, "magnetic_order": "none"}, "notes_on_the_results": {"notes": ["The second strongest line, at 2680 cm⁻¹, is 85% as strong as the strongest, so a small error could make them change places.", "The Born charges, as means over directions and each element's atoms, are 2.61 for Ba, −1.38 for O, 0.60 for H and −1.12 for I. A line's dipole needn't follow from the mean Born charges, since their principal values run from −2.10 to −0.88 for O and from 0.15 to 1.86 for H.", "A proton lies in a short hydrogen bond, which harmonic vibrations describe poorly."]}, "run_times": {"this_property": ["r²SCAN+rVV10 finite-difference Γ-point phonons with their ground state (32 atoms, 24 k-points): 4.9 min on 16 vCPUs (AMD EPYC).", "r²SCAN DFPT permittivity and Born charges with their ground state (32 atoms, 24 k-points, further k-points of its own for the field's response): 29 s on 16 vCPUs (AMD EPYC).", "Together these used 87 vCPU-minutes."]}}